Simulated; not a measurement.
{"what": "Modifying a surface, as before an etch: O replaced by 2 Cl, on bare α-Al₂O₃(1-102)", "coverage": "2 exchanges in the cell, which is 1.6 per nm², or 2/5 for each (1×1) cell of the unreconstructed face", "series": "The coverage changes, through 1, 2, 5 and 8 in the cell.", "method": "Plane-wave PAW DFT in our DFT code, with a smooth cutoff centred on 570 eV, a Γ-centred 2×2 mesh, a dipole correction, and Gaussian smearing of 0.02 eV, extrapolated to zero. Slabs and gases were relaxed in r²SCAN+rVV10. RPBE, rev-vdW-DF2 and HSE06 are single points on the r²SCAN+rVV10 structures and lattice, and of those only rev-vdW-DF2 has dispersion. The cell keeps the untreated lattice, so a modified layer can be strained. Energies have no zero-point, thermal or spin–orbit terms, and none is a barrier. Each slab's energy had a search for lower electronic states, spin-polarised ones included (a lighter one in HSE06). Each gas is the lowest of a few shapes, in each functional's own lowest spin, which needn't be the measured ground state.", "starting_surface": "Al₆₀O₉₀, over 121.7 Å². The slab was cut from the bulk crystal, with 3 layers of five planes, of which the lowest is held. Its back is bare and relaxed.", "search": "Basin hopping with short anneals, on the learned potentials PET-MAD-XS and PET-MAD-S (1.6), which have no spin, tried 4,826 structures, with the added atoms on the surface, in its bonds and beneath it. From the lowest, 200 more were tried on another learned potential. The lowest structures with other added elements were also tried here, first on a learned potential. The surface's own atoms could move, but none was added or lost beyond the exchange, which fixes only the net composition. A structure didn't count if a molecule had come off, if two like added atoms had bonded, if one lay among the held atoms, or if it stood over 6 Å above the starting top. DFT calculated 20 of them and relaxed 15, with PET-MAD-S choosing the optimiser's steps. The lowest in this cell needn't be the real surface's form, nor one that it can reach.", "known_errors": "This surface's values haven't been checked against measurements. On elemental metals, r²SCAN+rVV10 overbound 14 measured adatoms by a mean 12% of their bonds (0.41 eV), and RPBE erred by 5%. Against nine measured enthalpies of reactions among main-group gases, the bare electronic energies were off by a mean 2% (0.16 eV) in r²SCAN+rVV10, 8% in RPBE, 5% in rev-vdW-DF2 and 2% in HSE06. Against four of tungsten's fluorides, which also lack spin–orbit coupling, r²SCAN+rVV10 overbound by a mean 7% (0.9 eV). Removal energies haven't been checked against measurements, and aren't etch rates. They can jump by several eV between coverages, with how well the hole heals. Of about 1,600 whose remaining atoms another calculation also reached, a fifth were over 10% lower with the rest in its lowest known form. RPBE's removal energies can be far below the others'. In one test each on Si, TiN and HfO₂, relaxing the slabs in RPBE at its own volume raised them by 1, 5 and 19% (up to 0.65 eV), which closed under a fifth of that difference. A second search, twice as hard and from another seed, ended over 0.05 eV a cell above or below the first in 3 of 78 plain overlayers, and in 33 of 76 rebuilt layers. Those 33 differed by a median 3% of the mean reaction energy (0.04 eV), and four by over 10%. On the same structures and one k-point, VASP differed from our DFT code by a mean 0.7% in both 173 reaction energies (0.01 eV) and 100 removal energies (0.03 eV). Lower structures can still have been missed. A rebuilt layer's shift of levels depends on the structure that its search ended in, which all the methods share. In 76 such layers a second search moved it by a mean 22% (0.24 eV) in r²SCAN+rVV10, and by up to 2 eV, with a change of sign. It moved 78 plain overlayers' shifts by a mean 4%, and seven of those by 0.05 to 0.5 eV.", "lowest_structure_in_r²SCAN+rVV10": "Back bonds broken in the cell, besides those of the atoms that were exchanged: 3. Added atoms that lie beneath a neighbour: 0. Atoms other than H, N, O, S and halogens that lie over 1.2 Å from the starting places that they best match: 2 Al (up to 1.9 Å). New bonds among the surface's own atoms: 2 Al–O.", "reaction_energies_eV (negative is downhill)": [{"reaction": "O(surface) + 2 HCl(g) → 2 Cl(surface) + H₂O(g)", "mean_from_the_starting_surface": {"r²SCAN+rVV10": -1.27, "RPBE": -1.07, "rev-vdW-DF2": -1.2, "HSE06": -1.12}, "methods_on_its_sign": "they agree", "mean_from_1_to_2_in_the_cell": {"r²SCAN+rVV10": -1.41, "RPBE": -1.4, "rev-vdW-DF2": -1.38, "HSE06": -1.33}}, {"reaction": "O(surface) + Cl₂(g) → 2 Cl(surface) + 1/2 O₂(g)", "mean_from_the_starting_surface": {"r²SCAN+rVV10": -0.71, "RPBE": -0.52, "rev-vdW-DF2": -0.5, "HSE06": -0.46}, "methods_on_its_sign": "they agree"}], "taking_off_an_atom": {"about": "The energy to take one atom of the surface into the gas, alone or with ligands from within 5 Å. PET-MAD-S ranked up to 12 unlike atoms that have enough within that reach, mostly with only their own and the nearest others, and DFT relaxed what the easiest of those left behind. That had no further search, so each value is an upper bound on its reaction's energy in this cell. A lone atom was taken from a modified site. Bonds and moves are net changes, since a like atom can drop into the hole. Only these products were tried.", "from_this_surface": [{"leaves_as": "AlCl₃(g)", "its_unpaired_electrons_in_r²SCAN+rVV10": 0, "energy_eV": {"r²SCAN+rVV10": 4.48, "RPBE": 2.52, "rev-vdW-DF2": 4.04, "HSE06": 3.54}, "methods_on_the_sign": "they agree", "bonds_cut": {"Al–O": 3, "Al–Cl": 2}, "net_bonds_gained_by_the_rest": {"Al–O": -1}, "its_ligands": "It had 2 of its 3 ligands, and took 1 from other atoms.", "atoms_tried": 4, "largest_move_of_the_rest_Å": 0.4}]}, "the_modified_layer": {"about": "All in r²SCAN+rVV10, as means over each group. For the surface's own atoms, two numbers are the values before and after the modification. Bonds are judged by distance. A back bond joins two of the starting surface's atoms, other than H and terminal groups, and counts as broken once it's 25% longer or another atom has gone into it. ICOHP (more negative for a stronger covalent bond, and not a bond energy) and the bond order ICOBI come from our DFT code's own, still provisional projection, and compare only between bonds of the same elements. Bader's charges are left out where their basins are in doubt. Löwdin's depend on the projection, and show only trends.", "added_atoms": [{"atoms": "3 Cl, bonded to 1 Al", "height_over_those_Å": 1.55, "Bader_charge_e": -0.83, "Löwdin_charge_e": -0.25, "Cl–Al": {"length_Å": 2.147, "range_Å": [2.09, 2.21], "ICOHP_eV": -7.02, "ICOBI": 0.8}}, {"atoms": "1 Cl, bonded to 2 Al", "height_over_those_Å": 1.69, "Bader_charge_e": -0.84, "Löwdin_charge_e": -0.19, "Cl–Al": {"length_Å": 2.325, "range_Å": [2.3, 2.35], "ICOHP_eV": -4.66, "ICOBI": 0.53}}], "lowest_and_highest_added_atom_over_the_starting_top_Å": [0.94, 2.33], "mean_distance_to_the_nearest_like_added_atom_Å": {"Cl": 3.53}, "the_surface's_atoms": [{"atoms": "3 Al, bonded to 1 Cl of the added atoms", "rise_Å": 0.41, "Bader_charge_e": [2.58, 2.56], "change_of_Löwdin_charge_e": -0.13, "back_bonds_an_atom": {"before": 5.0, "kept": 3.7, "broken": 0.7, "lost_in_the_exchange": 0.7, "new": {"O": 0.3}}, "kept_back_bonds": {"to": "O", "length_Å": [1.871, 1.874], "ICOHP_eV": [-4.99, -4.86], "ICOBI": [0.459, 0.443]}}, {"atoms": "1 Al, bonded to 2 Cl of the added atoms", "rise_Å": 0.98, "Bader_charge_e": [2.58, 2.54], "change_of_Löwdin_charge_e": -0.26, "back_bonds_an_atom": {"before": 5.0, "kept": 2.0, "broken": 1.0, "lost_in_the_exchange": 2.0, "new": {"O": 1.0}}, "kept_back_bonds": {"to": "O", "length_Å": [1.938, 1.94], "ICOHP_eV": [-4.35, -4.02], "ICOBI": [0.411, 0.383]}}], "broken_back_bonds_in_the_cell": 3}, "levels_eV": {"about": "The edges are the highest filled and lowest empty levels on the mesh, from the vacuum over the top face. The whole slab's are often states of its untreated back, so the upper half's take only levels with a third or more of their weight above about the starting slab's middle, and can jump by 1 eV or more as a level crosses that share. They are a thin slab's, which may be surface states, and aren't the bulk's ionisation energy or electron affinity.", "edges": {"r²SCAN+rVV10": {"before": {"whole_slab": [-6.56, -1.76], "upper_half": [-6.56, -1.76]}, "after": {"whole_slab": [-7.52, -2.69], "upper_half": [-7.52, -2.38]}}, "HSE06": {"before": {"whole_slab": [-7.35, -1.57], "upper_half": [-7.35, -1.57]}, "after": {"whole_slab": [-8.35, -2.55], "upper_half": [-8.35, -2.2]}}}, "rise_of_the_vacuum_level_over_the_held_atoms'_potential": {"r²SCAN+rVV10": 0.98, "RPBE": 0.98, "rev-vdW-DF2": 0.9, "HSE06": 1.03}}, "other_structures": {"others_that_r²SCAN+rVV10_relaxed_to_within_0.01_to_0.2_eV_a_cell": 3, "some_with_other_sites_or_bonds (which needn't be the next lowest)": [{"r²SCAN+rVV10_energy_above_this_one_eV_a_cell": 0.06, "added_atoms": "3 Cl bonded to 2 Al; 1 Cl bonded to 1 Al. Broken bonds of the surface's own: 1. New ones: 1."}, {"r²SCAN+rVV10_energy_above_this_one_eV_a_cell": 0.37, "added_atoms": "3 Cl bonded to 2 Al; 1 Cl bonded to 1 Al. Broken bonds of the surface's own: 0."}]}, "structure": {"about": "Relaxed in r²SCAN+rVV10, in Cartesian Å, and without its 80 deepest atoms.", "cell": [[10.798, 0.0, 0.0], [0.674, 11.272, 0.0], [0.0, 0.0, 28.0]], "added": ["Cl 6.49 4.00 13.32", "Cl 9.63 10.84 13.15", "Cl 8.87 7.53 12.88", "Cl 6.38 9.33 11.93"], "others": ["Al 9.39 9.41 11.57", "Al 7.44 3.43 11.56", "O 8.46 2.11 11.11", "O 8.78 4.61 11.08", "O 11.15 9.17 11.05", "O 4.58 7.02 11.01", "O 2.39 11.06 10.98", "O 2.20 2.47 10.96", "O 4.20 4.31 10.96", "O 10.80 6.50 10.94", "Al 9.02 6.52 10.82", "Al 4.69 8.78 10.62", "Al 5.50 5.57 10.60", "Al 3.08 0.96 10.60", "Al 0.67 11.08 10.59", "Al 1.31 7.69 10.56", "Al 2.49 4.23 10.54", "Al 9.84 3.18 10.50", "O 7.18 6.43 10.17", "O 9.65 10.79 10.16", "O 6.49 3.96 10.12", "O 8.88 8.32 10.12", "O 4.69 1.62 10.10", "O 2.89 8.56 10.07", "O 2.22 6.04 10.04", "O 10.61 1.56 10.03", "O 4.61 10.53 10.03", "O 0.56 4.04 10.02", "Al 4.72 3.31 9.44", "Al 8.60 1.19 9.42", "Al 3.70 6.87 9.29", "Al 0.38 5.73 9.28", "Al 7.13 8.11 9.27", "Al 2.82 10.27 9.27", "Al 1.32 2.36 9.27", "Al 5.46 0.14 9.24", "Al 7.92 4.71 9.21", "Al 10.30 9.17 9.18", "O 5.24 8.17 8.94", "O 9.36 5.86 8.91", "O 7.14 9.91 8.90", "O 6.92 1.23 8.89", "O 8.95 3.20 8.88", "O 4.85 5.51 8.87", "O 1.00 10.36 8.87", "O 2.83 3.58 8.85", "O 0.59 7.71 8.84", "O 2.34 0.90 8.84", "O 5.31 3.22 7.65", "O 9.43 0.97 7.61", "O 3.11 7.32 7.59", "O 7.73 7.74 7.58", "O 1.09 5.48 7.58", "O 0.67 2.80 7.57", "O 3.51 9.97 7.57", "O 7.28 5.08 7.56", "O 9.68 9.58 7.55", "O 4.83 0.54 7.54", "Al 6.37 1.75 7.24", "Al 5.45 5.15 7.23", "Al 7.85 9.70 7.22", "Al 4.62 8.53 7.22", "Al 9.64 2.86 7.22", "Al 2.19 4.02 7.20", "Al 11.20 10.82 7.18", "Al 8.79 6.28 7.18", "Al 1.29 7.41 7.17", "Al 3.04 0.64 7.17"]}, "beyond_DFT": {"method": "The RPA is exact exchange and the random-phase approximation's correlation on PBEsol's orbitals, in our DFT code, as single points without spin on the r²SCAN+rVV10 structures, and rSE adds renormalised single excitations. The slabs have one shifted k-point, or 2×2 where that needed a large correction, and 10 Å or more of vacuum, and the response a cutoff of 200 eV, with our DFT code's own corrections for the mesh and that cutoff. A 2×2 mesh moved three such energies by at most 2%, and six with large corrections by 1 to 22% (about 0.02 eV at most). 400 eV moved three on Si(100) by about 1%. These values haven't been checked against measurements.", "k_mesh": "1×1", "reaction": "O(surface) + 2 HCl(g) → 2 Cl(surface) + H₂O(g)", "mean_from_the_starting_surface_eV": {"RPA": -1.09, "RPA+rSE": -1.09}}, "run_times": ["r²SCAN+rVV10 relaxation of the starting surface in our DFT code, with other functionals' single points (150 atoms): 1,498 s on 16 vCPUs (Intel Xeon).", "r²SCAN+rVV10 relaxations of a gas in our DFT code, with other functionals' single points, 5 runs (2 to 4 atoms): 64 to 800 s each on 8 vCPUs (AMD EPYC).", "relaxations with the treatment undone, on the learned potential PET-MAD-S (1.6): 156 s on 16 vCPUs (Intel Xeon 6975P-C).", "HSE06 single points in our DFT code, from r²SCAN+rVV10's states (150 atoms): 586 s on 32 vCPUs (Intel Xeon).", "basin hopping on the learned potentials PET-MAD-XS and PET-MAD-S (1.6), 2 runs (152 atoms): 2,809 to 2,812 s each on 16 vCPUs (AMD EPYC, Intel Xeon).", "random changes to structures, with no calculation: 11 s on 4 vCPUs (Intel Xeon).", "relaxations with a learned potential, and not DFT, 3 runs (152 atoms): 2 to 34 s each on one shared H100.", "r²SCAN+rVV10 relaxations of a coverage's candidates in our DFT code, with other functionals' single points (152 atoms): 12,951 s on 16 vCPUs (Intel Xeon).", "r²SCAN+rVV10 relaxations of the surfaces that products leave behind, in our DFT code, with other functionals' single points (148 atoms): 500 s on 16 vCPUs (AMD EPYC).", "HSE06 single points in our DFT code, from r²SCAN+rVV10's states (152 atoms): 53 s on one H100.", "the RPA on PBEsol's orbitals, in our DFT code, 4 runs (2 to 152 atoms): 12 to 52 s each on one H100."]}